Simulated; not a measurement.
{"formula": "Tl3PrS3", "space_group": "P2_1/m", "property": "relaxed structure and formation energy", "method": {"name": "r²SCAN+rVV10", "program": "our DFT code"}, "notes": ["A learned potential took the relaxation's first steps, and DFT finished it. No distortion of lower symmetry was looked for, except any that an order of spins or orbitals brings, so the crystal may be unstable against one.", "The values with spin–orbit coupling rest on a further run, with no atom moved. All the others leave it out. In our tests on six compounds, our DFT code and VASP differed by 0.01 eV per atom on average in the coupling's effect on the formation energy.", "The hull is built from a list of measured and predicted phases of these elements, in the same method. Most of those were relaxed by a learned potential and then loosely by DFT, which in a few left the potential's cell as it was.", "A label such as Tl1 counts that element's sites, in the structure's order.", "Our list of phases has no other structure of this formula, so none was compared.", "Pr is calculated as trivalent, with its 4f electrons held in the core, so their moment and levels are left out. Its PAW file is pslibrary's, regenerated with an added f projector that was set by agreement with VASP.", "Holding 4f in the core leaves false steps in formation energy from one lanthanide to the next. The energy above the hull mostly cancels these steps. A frozen 4f shell overstates the lanthanides' contraction. In our r²SCAN tests against measured cells, insulators' volumes were typically 2% too large with Pr or Nd and 1 to 2% too small with Dy to Tm, against 0.5% too large with Y, La or Lu.", "The gap in r²SCAN+rVV10 is typically 20 to 30% too narrow, by our tests.", "Its values with spin–orbit coupling are our DFT code's without it, plus the changes that VASP finds in r²SCAN, since our DFT code can't add it with our PAW files that hold 4f electrons in the core."], "structure": {"cell": {"a": 8.644, "b": 4.166, "c": 11.906, "beta": 98.4}, "sites": [["Tl", "2e", 0.1019, 0.25, 0.3531], ["Tl", "2e", 0.1863, 0.25, 0.8531], ["Tl", "2e", 0.6661, 0.25, 0.8866], ["Pr", "2e", 0.6113, 0.25, 0.382], ["S", "2e", 0.1628, 0.25, 0.603], ["S", "2e", 0.5751, 0.25, 0.1424], ["S", "2e", 0.6186, 0.25, 0.6235]], "relaxed_in": "r²SCAN+rVV10", "before_relaxation": {"source": "a calculated one from the Alexandria database", "space_group": "P2_1/m", "cell": {"a": 8.873, "b": 4.209, "c": 12.202, "beta": 94.21}, "sites": [["Tl", "2e", 0.1161, 0.25, 0.3679], ["Tl", "2e", 0.1709, 0.25, 0.8531], ["Tl", "2e", 0.6385, 0.25, 0.8765], ["Pr", "2e", 0.6152, 0.25, 0.3813], ["S", "2e", 0.1647, 0.25, 0.6105], ["S", "2e", 0.5959, 0.25, 0.1473], ["S", "2e", 0.6069, 0.25, 0.617]]}}, "values": {"formation_energy_eV_per_atom": -1.128, "energy_above_hull_meV_per_atom": 3, "band_gap_eV": 1.43, "gap_is_direct": false, "least_direct_gap_eV": 1.82, "density_g_per_cm3": 6.66, "volume_Å3_per_atom": 30.3, "magnetic_order_without_4f_moments": "none", "formation_energy_with_spin_orbit_eV_per_atom": -1.083, "band_gap_with_spin_orbit_eV": 1.34, "least_direct_gap_with_spin_orbit_eV": 1.75, "dimensions_of_bonding": 3, "is_polar": false, "nearest_neighbours_Å": {"Pr–S": 2.82, "Tl–S": 2.93}, "neighbours": {"Tl1": "5 S (1 at 2.95, 2 at 3.17 and 2 at 3.19 Å)", "Tl2": "3 S (2 at 2.93 and 1 at 2.95 Å) and 4 Tl (2 at 3.80 and 2 at 3.85 Å)", "Tl3": "4 S (2 at 2.93, 1 at 3.10 and 1 at 3.25 Å) and 2 Tl at 3.80 Å [TlS₄, all to one side, with angles of 81, 84, 91 and 159°]", "Pr": "6 S (1 at 2.82, 2 at 2.84 and 3 at 2.87 Å) [PrS₆ octahedron, angles 86 to 94°]", "S1": "2 Pr at 2.84 Å and 4 Tl (2 at 2.95 and 2 at 3.19 Å)", "S2": "1 Pr at 2.82 Å and 5 Tl (4 at 2.93 and 1 at 3.25 Å)", "S3": "3 Pr at 2.87 Å and 3 Tl (1 at 3.10 and 2 at 3.17 Å)"}, "lowest_mixture_of_other_formulas": [{"formula": "TlPrS2", "space_group": "R-3m", "share_of_atoms": 0.571, "formation_energy_eV_per_atom": -1.665, "structure_is_by_analogy": true}, {"formula": "Tl2S", "space_group": "P3", "share_of_atoms": 0.429, "formation_energy_eV_per_atom": -0.418, "structure_is_from": "the Materials Project"}], "energy_above_that_mixture_meV_per_atom": 3}, "notes_on_the_results": {"notes": ["Through its 5 S, Tl1 shares edges with 4 Tl and 4 Pr, and corners with 5 Tl (Tl–S–Tl 77 to 174°) and 4 Pr. Through its 3 S, Tl2 shares edges with 1 Tl and 2 Pr, and corners with 9 Tl (Tl–S–Tl 76 to 174°). Through its 4 S, Tl3 shares edges with 3 Tl and 2 Pr, and corners with 8 Tl (Tl–S–Tl 76 to 174°) and 2 Pr. Through its 6 S, Pr shares edges with 8 Tl and 4 Pr, and corners with 6 Tl.", "The formation energy is relative to hcp Tl, double hcp Pr and orthorhombic S₈.", "No moments survive from a start with parallel spins.", "The band gap is indirect, from the zone-boundary point k = (0.5, 0, −0.5) to a point near k = (0, 0.46, 0). The least direct gap lies at Γ. Here k is in the reciprocal axes of the conventional cell.", "In VASP's r²SCAN, the gap with spin–orbit coupling is 1.40 eV, against 1.49 eV without it."], "on_the_method": {"known_error": "On compounds with a large volume per atom in our tests, it missed measured formation enthalpies by 0.06 eV per atom and volumes by 1.7% on average. Its competing phases and elements may have used any of our builds. Put on one zero, their energies agreed within 0.13 meV per atom in nine of ten, but about one magnetic run in fifty ended in another state."}}, "run_times": {"relaxation_and_ground_state": ["The learned potential PET-OMat, first guess at the structure, which DFT may not use (14 atoms): 13 s on 4 vCPUs (AMD EPYC).", "Our DFT code, r²SCAN+rVV10 single point (14 atoms, 24 k-points, spin-polarised): 26 s on 4 vCPUs (Intel Xeon).", "Our DFT code, r²SCAN+rVV10 relaxation, 3 runs (14 atoms): from 7 s (24 k-points, 4 steps) to 17 s (24 k-points, 8 steps) on 16 vCPUs (Intel Xeon), summing to 37 s.", "Our DFT code, r²SCAN+rVV10 single point with band energies, 2 runs (14 atoms, 24 k-points): 8 s (bands at 35 k-points) and 9 s (bands at 73 k-points) on 16 vCPUs.", "Our DFT code, r²SCAN+rVV10 single point with band energies (14 atoms, 24 k-points, bands at 16 k-points): 21 s on 4 vCPUs (Intel Xeon)."]}}